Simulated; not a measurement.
{"formula": "ZnSi0.875Ge0.125N2", "space_group": "Pna2_1", "property": "random alloy", "of": {"alloy": "ZnSi1-xGexN2", "x": 0.125}, "method": {"name": "r²SCAN on a special quasirandom cell of 128 atoms, at 0 K and without the entropy of mixing; the gap is HSE06's without spin–orbit coupling, self-consistent on one k-point, plus what a dense mesh adds in the end members, and with degenerate band edges averaged", "program": "The DFT code, and icet 4.0 for the arrangement", "known_error": "In our tests on crystals other than halides to which it gave 4 to 6 eV, HSE06 missed 14 measured band gaps by 0.4 eV on average, nearly always too narrow, and 28 edges of absorption by as much, either way."}, "notes": ["In our tests two codes' mixing energies differed by up to 1.3 meV per atom, which here would be 0.05 eV in the interaction parameter.", "The cell holds only 4 Ge atoms, so it is a rough stand-in for a random alloy, above all for the bowing.", "The distances are means over each shared site's 4 nearest atoms.", "The formation energy is relative to hcp Zn, diamond Si, diamond Ge and N₂ molecules.", "Coordinates of k are in the reciprocal axes of the conventional cell."], "structure": {"cell": {"a": 5.261, "b": 6.275, "c": 5.042}, "sites": [["Zn", "4a", 0.0837, 0.1245, 0], [{"Si": 0.875, "Ge": 0.125}, "4a", 0.0731, 0.6252, 0.0009], ["N", "4a", 0.0568, 0.6003, 0.3484], ["N", "4a", 0.1064, 0.1504, 0.4039]], "relaxed_in": "r²SCAN", "starting_structure": "one between the relaxed ZnSiN2 and ZnGeN2, both begun in the structure of ZnSiN2, which is a calculated one from the Materials Project"}, "values": {"band_gap_eV": 4.71, "band_gap_with_spin_orbit_eV": 4.71, "gap_type": "indirect", "valence_top_at": "zone-boundary point k = (0, 0.5, 0.5)", "conduction_bottom_at": "Γ", "least_direct_gap_eV": 4.91, "bowing_at_this_x_eV": 0.2, "end_members_gaps_in_this_structure_eV": {"ZnSiN2": 4.85, "ZnGeN2": 3.25}, "mixing_energy_meV_per_atom": 3.1, "interaction_parameter_eV_per_shared_site": 0.115, "formation_energy_eV_per_atom": -0.885, "density_g_per_cm3": 5.07, "volume_Å3_per_atom": 10.4, "volume_above_vegards_law_percent": 0.0, "mean_nearest_neighbour_distances_Å": {"Si–N": 1.75, "Ge–N": 1.84}}, "ground_state": {"method": "r²SCAN", "program": "dft", "energy_above_hull_meV_per_atom": 3}, "notes_on_the_results": {"notes": ["The bowing is of the gap from zone-boundary point k = (0, 0.5, 0.5) to Γ, which is 4.85 eV in ZnSiN2 and 3.84 in ZnGeN2.", "The structure is the supercell's average, in ZnSiN2's symmetry, and the atoms lie up to 0.12 Å from its sites. A learned potential took the relaxation's first steps, and DFT finished it."]}, "run_times": {"this_property": ["r²SCAN single point, 2 runs (16 atoms): 12 s (72 k-points, spin-polarised) and 28 s (240 k-points) on 4 vCPUs.", "r²SCAN relaxation (16 atoms, 72 k-points, 4 steps): 12 s on 4 vCPUs (Intel Xeon 6975P-C).", "r²SCAN single point with band energies (16 atoms, 72 k-points, bands at 93 k-points): 5 s on 16 vCPUs (AMD EPYC).", "r²SCAN single point with band energies, 3 runs (16 atoms, 72 k-points): from 6 s (bands at 17 k-points) to 11 s (bands at 10 k-points) on 4 vCPUs (AMD EPYC), summing to 24 s.", "The learned potential PET-MAD, first guess at the structure, which DFT may not use (16 atoms): 15 s on 4 vCPUs (AMD EPYC).", "r²SCAN single point, 4 runs (16 atoms): from 23 s (54 k-points, spin-polarised) to 49 s (64 k-points) on 4 vCPUs (Intel Xeon), summing to 2.0 min.", "r²SCAN relaxation (16 atoms, 54 k-points, 4 steps): 16 s on 4 vCPUs (Intel Xeon).", "r²SCAN relaxation (128 atoms, 2×2×2 k-mesh, 4 steps): 41 s on 16 vCPUs (AMD EPYC).", "r²SCAN single point with band energies, 2 runs: 12 s (16 atoms, 54 k-points, bands at 93 k-points) and 30 s (128 atoms, 1 k-point, bands at 5 k-points) on 16 vCPUs (Intel Xeon).", "r²SCAN single point with band energies, 3 runs (16 atoms, bands at 4 k-points): from 8 s (8 k-points) to 19 s (54 k-points) on 4 vCPUs (Intel Xeon), summing to 38 s.", "The learned potential PET-MAD, relaxations of the shaken end members, with the choice of their supercell (128 atoms): 50 s on 4 vCPUs (AMD EPYC).", "HSE06 single point with band energies, 4 runs (16 atoms, bands at 4 k-points): from 18 s (8 k-points) to 27 s (36 k-points) on 16 vCPUs, summing to 88 s.", "icet and the learned potential PET-MAD, search for a special quasirandom structure, and its relaxation to start DFT from (128 atoms): 44 s on 4 vCPUs (AMD EPYC).", "r²SCAN+SOC single point with band energies, 2 runs (16 atoms, 8 k-points, bands at 4 k-points): 16 to 61 s each on 4 vCPUs (Intel Xeon).", "HSE06 single point with unfolded bands (128 atoms, 1 k-point, bands at 4 k-points): 21 min on 16 vCPUs (AMD EPYC).", "Together these used 6.7 vCPU-hours.", "Its runs, timed or not, include those on its pure end members."]}}